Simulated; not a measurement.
{"formula": "Mg7FeSi4O16", "space_group": "P-1", "property": "refractive index and optical absorption", "method": {"name": "r²SCAN+U by independent particles, moved to HSE06's gap, without excitons, local fields, phonons or spin–orbit coupling", "program": "dft", "known_error": "We have no test on magnets, and in our tests on 54 other crystals with direct gaps over 1.2 eV, it missed the refractive index measured below the gap by 3% on average."}, "notes": ["In a magnet one shift for all transitions is crude, and those within an ion's own shell, which colour many such crystals, are missing.", "The onsets share the error of HSE06's gap. In our tests on 44 magnetic insulators of 3d metals, HSE06 missed the measured gap, mostly an edge of absorption, by 0.7 eV on average, and was usually too wide.", "The remaining notes are on the crystal's structure and ground state.", "In our tests on oxides, the gap in r²SCAN with a U missed measured ones by 0.5 eV on average, and was about as often too wide as too narrow.", "r²SCAN+U can choose the wrong magnetic order, or give one to a crystal that really has none."], "caution": "The crystal's structure or ground state is in some doubt; see the notes after the results.", "structure": {"cell": {"a": 4.771, "b": 5.98, "c": 10.219, "alpha": 89.87, "beta": 89.87, "gamma": 89.7}, "sites": [["Mg", "1a", 0, 0, 0], ["Mg", "1c", 0, 0.5, 0], ["Mg", "1f", 0.5, 0, 0.5], ["Mg", "2i", 0.0095, 0.7494, 0.2757], ["Mg", "2i", 0.493, 0.7506, 0.7784], ["Fe", "1h", 0.5, 0.5, 0.5], ["Si", "2i", 0.0721, 0.2463, 0.4035], ["Si", "2i", 0.4261, 0.2499, 0.9064], ["O", "2i", 0.2107, 0.2469, 0.5519], ["O", "2i", 0.2146, 0.4621, 0.3315], ["O", "2i", 0.2255, 0.029, 0.3367], ["O", "2i", 0.2348, 0.7502, 0.0909], ["O", "2i", 0.2676, 0.7542, 0.5954], ["O", "2i", 0.277, 0.0338, 0.8372], ["O", "2i", 0.2773, 0.249, 0.0531], ["O", "2i", 0.2779, 0.4679, 0.8376]], "relaxed_in": "r²SCAN+U (U = 2.5 eV on Fe)", "starting_structure": "a calculated one from the Materials Project"}, "values": {"refractive_index_at_long_wavelengths": 1.66, "electronic_permittivity": 2.77, "refractive_index_at_589_nm": 1.68, "refractive_index_at_589_nm_by_polarisation": {"at 11° from c": 1.66, "at 17° from b": 1.68, "at 15° from a": 1.69}, "birefringence_at_long_wavelengths": 0.029, "birefringence_at_589_nm": 0.03, "abbe_number": 66, "onset_of_direct_absorption_at_1_per_μm_eV": 6.29, "onset_above_band_gap_eV": 2.24, "onset_of_direct_absorption_at_10_per_μm_eV": 7.22, "direct_absorption_at_589_nm_per_μm": 0, "efficiency_of_an_ideal_solar_cell_0.5_μm_thick_by_direct_absorption_percent": 0.0}, "measured": ["Measured on Mg1.750Fe0.250SiO4 (alloy, olivine, Pnma): refractive index 1.6921 (single crystal, at 589 nm, greatest principal value, natural crystal, Fe includes minor Mn, Abbe crystal refractometer).", "Measured on Mg1.750Fe0.250SiO4 (alloy, olivine, Pnma): refractive index 1.6562 (single crystal, at 589 nm, least principal value, natural crystal, Fe includes minor Mn, Abbe crystal refractometer)."], "ground_state": {"method": "r²SCAN+U", "program": "dft", "energy_above_hull_meV_per_atom": 1, "magnetic_order": "ferromagnetic", "kind_of_order_is_decided_in_this_method": false}, "notes_on_the_results": {"notes": ["Every transition is moved up by 0.68 eV, which makes the least direct gap 4.07 eV, as in HSE06. The band gap in HSE06 is 4.05 eV, and without phonons nothing is absorbed between the two.", "The transition across r²SCAN+U's least direct gap, at Γ, is forbidden or nearly so: its Kane energy 2|p|²/m is under 0.01 eV. The first transition at that point whose mean Kane energy is 1 eV or more lies 2.61 eV higher.", "Direct absorption that is under 1 per μm, but can still matter in a thick piece, begins at the least direct gap of 4.07 eV.", "Some polarisation reaches 1 per μm at 6.11 eV, and at 6.52 eV all of them do, a spread of 0.41 eV. The first polarisation lies at 33° from b and the last at 29° from a, 88° apart.", "The remaining notes are on the crystal's structure and ground state.", "The magnetic order is undecided, since the lowest states are too close to rank with confidence.", "The gap depends on the order: in r²SCAN+U and on the same k-points, another state, with opposed spins and no net moment, has a gap that is 0.10 eV wider."]}, "run_times": {"this_property": ["HSE06 single point with band energies (28 atoms, 16 k-points, bands at 4 k-points, spin-polarised): 79 s on 16 vCPUs (AMD EPYC).", "r²SCAN+U single point with independent-particle optics, 2 runs (28 atoms, 128 k-points, spin-polarised): 98 s (1 k-point for the optics, 46 empty bands) and 15 min (75 empty bands) on 16 vCPUs (AMD EPYC).", "Together these used 4.7 vCPU-hours."]}}